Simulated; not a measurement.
{"formula": "PdI2Br", "space_group": "Pmmn", "property": "orbital make-up of the electronic states", "method": {"name": "r²SCAN+rVV10, with Löwdin's projections of the states", "program": "our DFT code", "known_error": "In our tests on 61 crystals, our DFT code and VASP agreed within 0.05 eV on a centre and 1 point on a share nine times in ten, but another choice of orbitals often changes a share by 10 to 60% of itself, and typically moves a centre by 0.1 eV, or by 0.3 for an early metal's d and 0.7 for a metal's p."}, "notes": ["Our DFT code projects the states on free atoms' orbitals, made orthogonal by Löwdin's method, and our own script averages over energy, so counts and shares are approximate.", "A shell's centre is the mean energy of the middle 80% of its filled states, over all its element's atoms, and its marks are the means around their 10% and 90% points. Its count includes its share of the bonds, so a formally empty shell has one too.", "Energies are from the Fermi level, and states are counted down to −12 eV, or −17 for I 5p and Br 4p. A shell may have gaps between its marks, so its centre is a mean and needn't be a level. Weight in a distant band can pull a mark far out, and the centre too.", "Densities of states are of both spins, and are converged to about 5%, except beside narrow peaks and in dips. Those at the Fermi level are averaged over about 0.1 eV, so beside a steep edge they take in its tail.", "The rest of the states lies in shells that aren't named, such as most elements' outer s, or in no orbital, as between the atoms. Most metals' empty p shells aren't projected on, so their neighbours' counts and shares take in part of that weight.", "These states are calculated without spin–orbit coupling, which would split Br 4p and I 5p."], "caution": "The crystal's structure or ground state is in some doubt; see the notes after the results.", "values": {"filled_shells": {"Pd 4d": {"electrons_per_atom": 8.9, "centre_eV": -3.46, "lower_mark_eV": -5.1, "upper_mark_eV": -1.6}, "I 5p": {"electrons_per_atom": 5.1, "centre_eV": -2.65, "lower_mark_eV": -5.1, "upper_mark_eV": -0.7}, "Br 4p": {"electrons_per_atom": 5.2, "centre_eV": -3.22, "lower_mark_eV": -5.2, "upper_mark_eV": -1.3}}, "states_at_the_fermi_level_per_eV_per_atom": 0.74, "mean_states_per_eV_per_atom_in_ranges_from_the_fermi_level": {"−1.5 to 0 eV": 0.83, "−0.3 to 0 eV": 0.5, "0 to 0.3 eV": 0.83, "0 to 1.5 eV": 0.5}, "shares_at_the_fermi_level_percent": {"I 5p": 62, "Pd 4d": 22, "Br 4p": 13, "the rest": 3}, "states_at_the_fermi_level_per_eV_per_atom_of_its_element": {"Pd 4d": 0.64, "I 5p": 0.91, "Br 4p": 0.39}}, "structure": {"origin_choice": 2, "cell": {"a": 3.797, "b": 5.725, "c": 10.882}, "sites": [["Pd", "2a", 0.25, 0.25, 0.2434], ["I", "2b", 0.25, 0.75, 0.2442], ["I", "2b", 0.25, 0.75, 0.5871], ["Br", "2b", 0.25, 0.75, 0.9129]], "relaxed_in": "r²SCAN+rVV10", "starting_structure": "a calculated one from the Alexandria database"}, "ground_state": {"method": "r²SCAN+rVV10", "program": "our DFT code", "energy_above_hull_meV_per_atom": 49, "magnetic_order": "none"}, "notes_on_the_results": {"notes": ["Within 1.5 eV of the Fermi level the density of states, per eV and atom and averaged over about 0.1 eV, is highest (1.32) at −1.00 eV. Within 1.5 eV of the Fermi level it is lowest (0.000) at the upper end of that range.", "The remaining notes are on the crystal's structure and ground state.", "The crystal's relaxation moved far from the starting structure.", "The crystal's relaxation began in space group P2_1/m with 8 atoms in the primitive cell, and ended within 0.03 Å of the higher symmetry of space group Pmmn.", "In our runs, under 1% of the halogen-rich crystals that began from a measured structure were metals without moments. So the real crystal may distort, split its valences or take moments, and have a gap, though HSE06 seldom opened one in such a metal's own structure."]}, "run_times": {"this_property": ["Our DFT code, r²SCAN+rVV10 single point with density of states (8 atoms, 216 k-points, 1,224-point k-mesh for the density of states): 47 s on 16 vCPUs (Intel Xeon)."]}}